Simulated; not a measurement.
{"formula": "GaAl2As3", "space_group": "Cc", "property": "point defect", "of": {"defect": "As vacancy", "site": ["As", "4a", 0.3745, 0.4166, 0.1248]}, "method": {"name": "DD-RSH-CAM supercell at one k-point, with the atoms held where r²SCAN left them after a search in PBEsol, and corrected for its size", "program": "VASP 6.6.1, with our DFT code for the band gap and the permittivities, and pydefect 0.10.1 for the correction", "known_error": "Seven anion vacancies' levels were 0.2 eV from measured ones on average."}, "notes": ["Charges from +3 to −3 were calculated, in a supercell of 48 atoms whose images lie 10.6 Å apart. There, at one mean-value k-point, away from Γ, VASP relaxed 21 defect structures with PBEsol, and then, with r²SCAN, the best at each charge that the defect held. A relaxation stops, often at its first step in the second functional, once it is predicted to gain under 4 meV more in the first or 8 meV in the second, and that gain is counted. One that runs out of steps may have up to 50 meV left. The size correction (after Kumagai and Oba) uses a static permittivity of 11.2. Of three sites it is on the one that is lowest at a charge of +3, by 0.20 and 0.21 eV in PBEsol. Its other charges were started only there, and on another site its levels may differ.", "Only the nearest neighbours are listed, so longer bonds may be left out.", "The remaining notes are on the crystal's structure and ground state.", "The gap in r²SCAN is typically 20 to 30% too narrow, by our tests."], "caution": "Some of these results are doubtful; see the notes after them.", "structure": {"cell": {"a": 6.948, "b": 12.043, "c": 6.948, "beta": 109.41}, "sites": [["Ga", "4a", 0, 0.0831, 0], ["Al", "4a", 0.0001, 0.2499, 0.4999], ["Al", "4a", 0.4993, 0.0834, 0.4999], ["As", "4a", 0.3745, 0.4166, 0.1248], ["As", "4a", 0.3749, 0.2501, 0.6251], ["As", "4a", 0.3752, 0.0834, 0.125]], "relaxed_in": "r²SCAN", "starting_structure": "a calculated one from the Alexandria database"}, "values": {"host_band_gap_eV": 2.16, "stable_charges": [3, 1, -1, -2, -3], "further_charges_may_be_stable": true, "transition_levels": [{"charges": "+3/+1", "above_valence_band_eV": 0.35, "below_conduction_band_eV": 1.81}, {"charges": "+1/-1", "above_valence_band_eV": 1.12, "below_conduction_band_eV": 1.04}, {"charges": "-1/-2", "above_valence_band_eV": 1.96, "below_conduction_band_eV": 0.2}, {"charges": "-2/-3", "above_valence_band_eV": 2.07, "below_conduction_band_eV": 0.09}]}, "ground_state": {"method": "r²SCAN", "program": "our DFT code", "energy_above_hull_meV_per_atom": 3, "magnetic_order": "none"}, "notes_on_the_results": {"notes": ["VASP then ran DD-RSH-CAM on seven of the defect's structures and on the perfect cell, with the atoms held. Those are the states that were stable in r²SCAN or might become so, and the hybrid hasn't tested any other charge. The valence-band top is the perfect cell's highest level, moved by r²SCAN's step from its k-point to the true top, and the gap of 2.2 eV is DD-RSH-CAM's by our DFT code. DD-RSH-CAM's share of exact exchange falls from 100% at short range to 11% at long range, which is the inverse of the crystal's electronic permittivity, and is half way between at 0.4 Å.", "As the Fermi level rises through the gap, the defect's charge goes from +3 to +1, then −1, then −2, then −3. (+3/+1) lies 0.35 eV above the valence-band top and 1.81 eV below the conduction-band bottom. It takes more than one electron at once (negative U), and there the charge +2 lies 0.12 eV higher. (+1/−1) lies 1.12 eV above the valence-band top and 1.04 eV below the conduction-band bottom. It takes more than one electron at once, but there the charge 0 lies 0.01 eV higher, so near that a negative U isn't shown. (−1/−2) lies 1.96 eV above the valence-band top and 0.20 eV below the conduction-band bottom. (−2/−3) lies 2.07 eV above the valence-band top and 0.09 eV below the conduction-band bottom.", "Counting from the valence-band top, the study from r²SCAN's energies, in HSE06's gap of 2.1 eV, has (+3/+1) at 0.18 eV; (+1/0) at 0.94 eV; (0/−1) at 1.04 eV; (−1/−2) at 1.72 eV; (−2/−3) at 1.99 eV. That puts (+3/+1) 1.89 eV, (+1/0) 1.14 eV, (0/−1) 1.03 eV, (−1/−2) 0.36 eV and (−2/−3) 0.08 eV below HSE06's conduction-band bottom.", "At a charge of +3, its 2 nearest Ga (at first 2.46 Å away) move about 0.55 Å outwards, and its 2 nearest Al (at first 2.46 Å away) move about 0.55 Å outwards. At a charge of +1, its 2 nearest Ga (at first 2.46 Å away) move by up to 0.5 Å outwards and 0.3 Å inwards, and its 2 nearest Al (at first 2.46 Å away) move about 0.25 Å inwards. At a charge of −1, its 2 nearest Ga (at first 2.46 Å away) move about 0.4 Å inwards, and its 2 nearest Al (at first 2.46 Å away) move about 0.4 Å inwards. At a charge of −2, with one unpaired electron and 34% of the atoms' spin on one Ga, one Al atom nearby moves 1.0 Å towards the site, and then has 3 As at 2.66 to 2.75 Å, 2 Ga at 2.72 to 3.08 Å and 1 Al at 2.79 Å. At a charge of −3, its 2 nearest Ga (at first 2.46 Å away) move about 0.55 Å inwards, and its 2 nearest Al (at first 2.46 Å away) move about 0.6 Å inwards.", "That near the conduction-band bottom, and at so high a charge, (−1/−2) and (−2/−3) may not lie in the gap at all, given the error of the correction for the cell's size.", "The charge −2 is stable by only 0.05 eV, which is within this method's error, so it may not be stable at all."]}, "run_times": {"this_property": ["Our DFT code, r²SCAN DFPT permittivity and Born charges with their ground state (12 atoms, 4×4×4 k-mesh, 6×6×6 k-mesh for the density and further k-points of its own for the field's response): 7 s on one H100 GPU.", "Our DFT code, RPA@r²SCAN dielectric matrix at one q-point with its ground state (12 atoms, 3 k-points, 1,144 empty bands, 150 eV screening cutoff): 32 s on 16 vCPUs (Intel Xeon).", "Our DFT code, DD-RSH-CAM single point (12 atoms, 36 k-points): 65 s on 16 vCPUs (Intel Xeon 6975P-C).", "Our DFT code, DD-RSH-CAM's screened stand-in single point with band energies (12 atoms, 36 k-points, bands at 1 k-point): 59 s on 16 vCPUs (AMD EPYC).", "Our DFT code, r²SCAN single point (12 atoms, 36 k-points): 12 s on 4 vCPUs (AMD EPYC).", "Our DFT code, HSE06 single point with band energies (12 atoms, 36 k-points, bands at 1 k-point): 69 s on 16 vCPUs (AMD EPYC).", "Our DFT code, r²SCAN single point with band energies (12 atoms, 80 k-points, bands at 4 k-points): 15 s on 4 vCPUs (AMD EPYC).", "Our DFT code, r²SCAN DFPT Γ-point phonons, permittivity and Born charges with their ground state (12 atoms, 4×4×4 k-mesh, 6×6×6 k-mesh for the density and further k-points of its own for the field's response): 83 s on 16 vCPUs (AMD EPYC).", "pydefect, finite-size charge corrections, 30 runs: 2 to 3 s each on 4 vCPUs, summing to 67 s.", "Its runs, timed or not, include those on the perfect crystal, and the semilocal search for the defect's structures."]}}